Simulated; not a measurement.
{"material": "AlN with Sr on 4.17% of the cation sites and Zr on 4.17% of the cation sites, stress-free", "series": ["AlN with 2 X on cation sites and 2 Zr on cation sites, in a cell of 48 formula units, stress-free: the element X changes", "AlN with 2 Sr on cation sites and 2 X on cation sites, in a cell of 48 formula units, stress-free: the element X changes", "AlN with n Sr on cation sites and n Zr on cation sites, in a cell of 48 formula units, stress-free: the number n changes"], "method": "Plane-wave PAW DFT in our DFT code, with static nuclei, in a neutral periodic cell of 48 formula units, Al44Sr2Zr2N48. Structures were searched with the learned potential PET-MAD, which also proposed the steps, and relaxed on r²SCAN+rVV10's forces at the k-point (¼, ¼, ¼). Values in r²SCAN, PBEsol and LDA are each relaxed again in that functional, on its own lattice, and HSE06's are single points on the r²SCAN+rVV10 structures. Energies, gaps and charges are taken on four k-points that include Γ, after a search for lower electronic states, which also tries spin in the main method, and in the others if the gap is narrow. A gap is between the last filled and the first empty level there, a defect's included. The smooth cutoff is centred at 570 eV, or 510 eV in HSE06. The cell's size and c/a are free, and it keeps its hexagonal shape. The cations are in one fixed quasi-random arrangement. Coordinations are Hoppe's effective ones, with their weighted bond lengths. The dopants' and vacancies' sites aren't searched again in the reversed state, so it can differ in energy. Uniform reversal is a climbing elastic band on which the columns of atoms along c are held in step. The atoms are otherwise free. A barrier is its top over the starting state. That top wasn't tested for a second unstable direction, so a lower way may lie beside it. The polarisation is half the charge that a reversal moves along c, by Berry phases. Those phases, and the images' and the reversed state's energies, are at (¼, ¼, ¼). The steepest slope is the field along c at which the band's own path would run downhill throughout. Nothing is relaxed in a field, so it only estimates the intrinsic coercive field. Real films switch by nuclei and moving walls, at lower fields. The free path holds no atoms, and its barrier depends on the cell's size. It was searched with PET-MAD, on which its way between the saddles rests. The other methods have only the saddle that is highest in the main one.", "known_errors": ["The checks against measurements give mean differences, for r²SCAN+rVV10 unless another method is named. Our marks were set beforehand. A value's is in brackets, and changes between compositions or stresses have to be within 50% of their size, with 80% going the right way.", "The polarisation, against the remanent one of AlScN, AlBN, AlYN, AlGdN, GaScN and ZnMgO films: 7% off on 15 values (mark 10%); the changes are 37% off; 6 of 6 go the right way. This met our marks.", "The steepest slope of a uniform reversal's energy against its polarisation, in stress-free cells, against alloy films' coercive fields: 4.0 times as large on 9 values (mark 50%). This missed our marks. In clamped AlScN it's 6 times. Films switch by nuclei and moving walls.", "That slope's relative changes, against those of coercive fields: the changes are 39% off; 12 of 14 go the right way. This met our marks.", "Barriers have no measured values. Other dopants weren't checked, nor the effects of vacancies.", "VASP's r²SCAN+rVV10 differs by 1% on 6 barriers (of 228 meV per formula unit on average).", "In undoped crystals, on 24 barriers (of 409 meV per formula unit on average), the differences from the RPA are 3% for r²SCAN+rVV10, 4% for r²SCAN, 8% for PBEsol, 4% for LDA and 2% for HSE06.", "The free path is searched twice, the second time harder, and the lower sound one is kept. ", "Our DFT code warns that the Berry phases' mesh is coarse, but 2×2×4 k-points changed 7 polarisations by 0.2% at most.", "Another quasi-random arrangement of the dopants changed 12 uniform barriers by 4% on average, and 19 meV per formula unit at most."], "starting_state": {"r²SCAN+rVV10": {"a_A": 3.163, "c_A": 5.025, "c_over_a": 1.589, "mean_u": 0.3842, "least_and_most_buckling_of_a_column_A": [0.3, 0.67], "volume_per_cation_site_A3": 21.76, "by_element": {"Al": {"coordination": 4.0, "bond_A": 1.899, "bader_charge_e": 2.5}, "Sr": {"coordination": 4.0, "bond_A": 2.354, "bader_charge_e": 1.4}, "Zr": {"coordination": 4.0, "bond_A": 2.06, "bader_charge_e": 2.31}, "N": {"coordination": 3.8, "bond_A": 1.904, "bader_charge_e": -2.44}}}, "gap_eV": {"r²SCAN+rVV10": 3.64, "HSE06": 4.47}}, "uniform_reversal": {"by the layered hexagonal structure": {"motion": "Each buckled layer flattens, and buckles the other way.", "barrier_meV_per_formula_unit": {"r²SCAN+rVV10": 239.5, "r²SCAN": 248.4, "PBEsol": 199.6, "LDA": 199.3, "HSE06": 234.8}, "polarisation_uC_per_cm2": {"r²SCAN+rVV10": 128.0, "r²SCAN": 127.8, "PBEsol": 126.9, "LDA": 128.9}, "steepest_slope_as_a_field_there_and_back_MV_per_cm": {"r²SCAN+rVV10": [29.4, 29.1], "r²SCAN": [30.4, 29.8], "PBEsol": [25.2, 24.9], "LDA": [25.7, 25.3]}, "reversed_state's_energy_meV_per_formula_unit": {"r²SCAN+rVV10": 12.9, "r²SCAN": 12.5, "PBEsol": 11.9, "LDA": 12.6}, "r²SCAN+rVV10": {"anions'_mean_travel_against_the_cations_A": 1.166, "effective_charge_of_an_anion_over_that_travel_e": -2.98, "images": {"charge_switched_uC_per_cm2": [0.0, 7.5, 19.3, 37.2, 63.1, 98.7, 147.1, 175.0, 200.9, 222.0, 237.1, 248.0, 256.0], "energy_meV_per_formula_unit": [0.0, 15.5, 60.5, 128.0, 195.5, 233.0, 239.5, 229.1, 189.0, 127.7, 69.9, 28.7, 12.9], "largest_force_left_eV_per_A": 0.05}}, "top": {"r²SCAN+rVV10": {"a_A": 3.338, "c_A": 4.282, "c_over_a": 1.283, "mean_u": 0.5163, "least_and_most_buckling_of_a_column_A": [-0.08, -0.05], "volume_per_cation_site_A3": 20.66, "by_element": {"Al": {"coordination": 4.4, "bond_A": 1.945, "bader_charge_e": 2.52}, "Sr": {"coordination": 4.9, "bond_A": 2.309, "bader_charge_e": 1.36}, "Zr": {"coordination": 4.7, "bond_A": 2.103, "bader_charge_e": 2.33}, "N": {"coordination": 4.3, "bond_A": 1.952, "bader_charge_e": -2.46}}}, "gap_eV": {"r²SCAN+rVV10": 2.68, "HSE06": 3.47}}}}, "lowest_free_path_found": {"search": "PET-MAD relaxed 10 paths, towards 1 reversed state. The one that was kept, by its r²SCAN+rVV10 top, began as the route by the layered hexagonal structure, taken by single columns. It has 22 high summits in PET-MAD, of which r²SCAN+rVV10 refined 1.", "barrier_meV_per_formula_unit": {"r²SCAN+rVV10": 77.3, "r²SCAN": 74.0, "PBEsol": 75.5, "LDA": 78.4, "HSE06": 74.3}, "r²SCAN+rVV10": {"barrier_eV_per_cell": 3.71, "barrier_over_the_lowest_uniform_one": 0.32, "columns_at_the_top": {"under a fifth of the way": 15, "on their way": 1, "over four fifths of the way": 8}}, "top": {"r²SCAN+rVV10": {"a_A": 3.173, "c_A": 5.08, "c_over_a": 1.601, "mean_u": 0.4631, "least_and_most_buckling_of_a_column_A": [-0.66, 0.71], "volume_per_cation_site_A3": 22.15, "by_element": {"Al": {"coordination": 3.9, "bond_A": 1.894, "bader_charge_e": 2.5}, "Sr": {"coordination": 4.2, "bond_A": 2.373, "bader_charge_e": 1.41}, "Zr": {"coordination": 4.0, "bond_A": 2.063, "bader_charge_e": 2.32}, "N": {"coordination": 3.8, "bond_A": 1.898, "bader_charge_e": -2.44}}}, "gap_eV": {"r²SCAN+rVV10": 3.11, "HSE06": 3.96}}}, "changes": {"from": "AlN, stress-free", "the barrier to uniform reversal by the layered hexagonal structure, in meV per formula unit": {"r²SCAN+rVV10": 13.3, "r²SCAN": 13.6, "PBEsol": 5.1, "LDA": 5.2, "HSE06": 11.2, "methods_agree_on_the_sign": "yes"}, "the barrier on the lowest free path found, in meV per formula unit": {"r²SCAN+rVV10": -17.7, "r²SCAN": -17.4, "PBEsol": -17.0, "LDA": -17.6, "HSE06": -17.7, "methods_agree_on_the_sign": "yes"}, "the polarisation that reverses by the layered hexagonal structure, in μC/cm²": {"r²SCAN+rVV10": -7.0, "r²SCAN": -6.9, "PBEsol": -6.9, "LDA": -7.1, "methods_agree_on_the_sign": "yes"}}, "r²SCAN+rVV10_structure_at_the_top_by_the_layered_hexagonal_structure": {"cell_A": [[10.014, 0.0, 0.0], [0.0, 11.563, 0.0], [0.0, 0.0, 8.564]], "fractional_positions": {"Al": "0.9987 0.0018 0.9687; 0.1627 0.2510 0.9678; 0.0001 0.1673 0.2145; 0.1589 0.4162 0.2056; 0.9952 0.0014 0.4654; 0.1608 0.2549 0.4667; 0.0000 0.1670 0.7199; 0.1565 0.4173 0.7278; 0.9957 0.5003 0.9681; 0.1611 0.7516 0.9670; 0.0021 0.6655 0.2151; 0.1603 0.9156 0.2126; 0.9923 0.5000 0.4653; 0.1578 0.7497 0.4669; 0.0009 0.6633 0.7187; 0.1585 0.9154 0.7210; 0.3288 0.9986 0.9674; 0.5042 0.2398 0.9748; 0.3298 0.1715 0.2059; 0.5078 0.4114 0.2113; 0.5063 0.2468 0.4577; 0.3303 0.1662 0.7291; 0.3284 0.5034 0.9684; 0.4989 0.7518 0.9552; 0.3278 0.6732 0.2068; 0.5001 0.9187 0.2096; 0.5017 0.7516 0.4807; 0.3250 0.6732 0.7266; 0.5047 0.9188 0.7246; 0.6713 0.9974 0.9690; 0.8336 0.2472 0.9668; 0.6717 0.1619 0.2159; 0.8375 0.4100 0.2152; 0.6731 0.9963 0.4649; 0.8346 0.2468 0.4673; 0.6713 0.1567 0.7182; 0.8400 0.4138 0.7184; 0.6748 0.4997 0.9604; 0.8390 0.7541 0.9565; 0.8379 0.9198 0.2163; 0.6789 0.4987 0.4723; 0.8408 0.7552 0.4779; 0.6737 0.6700 0.7165; 0.8375 0.9198 0.7175", "Sr": "0.3318 0.0060 0.4679; 0.5017 0.4079 0.7195", "Zr": "0.3284 0.4998 0.4640; 0.6690 0.6698 0.2200", "N": "0.9990 0.0045 0.2212; 0.1622 0.2526 0.2203; 0.0014 0.1659 0.4766; 0.1487 0.4160 0.4738; 0.9982 0.0035 0.7298; 0.1628 0.2530 0.7306; 0.9987 0.1673 0.9741; 0.1619 0.4178 0.9772; 0.9967 0.5009 0.2213; 0.1632 0.7485 0.2212; 0.9981 0.6618 0.4767; 0.1364 0.9040 0.4751; 0.9974 0.4994 0.7290; 0.1608 0.7512 0.7296; 0.9970 0.6655 0.9737; 0.1583 0.9142 0.9770; 0.3313 0.0008 0.1992; 0.5034 0.2432 0.2154; 0.3321 0.2054 0.4782; 0.5167 0.4147 0.4492; 0.3270 0.9962 0.7479; 0.5045 0.2136 0.7347; 0.3283 0.1709 0.9754; 0.5021 0.4192 0.9956; 0.3265 0.5041 0.2156; 0.4887 0.7548 0.2258; 0.3305 0.6789 0.4762; 0.5272 0.9056 0.4815; 0.3043 0.5139 0.7322; 0.4996 0.7465 0.7258; 0.3321 0.6718 0.9742; 0.5044 0.9148 0.9697; 0.6688 0.9958 0.2201; 0.8357 0.2473 0.2274; 0.6698 0.1617 0.4693; 0.8360 0.4120 0.4731; 0.6744 0.9956 0.7309; 0.8320 0.2484 0.7232; 0.6740 0.1621 0.9815; 0.8353 0.4118 0.9772; 0.6763 0.4936 0.2225; 0.8472 0.7568 0.2297; 0.6706 0.6663 0.4806; 0.8355 0.9188 0.4740; 0.6965 0.5125 0.7277; 0.8388 0.7546 0.7208; 0.6703 0.6712 0.9674; 0.8366 0.9152 0.9769"}}, "run_times": ["one route's r²SCAN+rVV10 relaxations and elastic bands in our DFT code, with starts and steps from PET-MAD (96 atoms): 553 s on 8 vCPUs (AMD EPYC 9755).", "a search for paths with PET-MAD, and its r²SCAN+rVV10 saddles in our DFT code, 2 runs (96 atoms): 1,642 to 6,438 s each on 16 vCPUs (Intel Xeon 6975P-C).", "r²SCAN+rVV10 single points in our DFT code, with a search for lower electronic states and Bader charges (96 atoms): 537 s on 8 vCPUs (AMD EPYC 9755).", "the phases, bands and saddle relaxed again in r²SCAN, in our DFT code, with steps from PET-MAD (96 atoms): 361 s on 8 vCPUs (AMD EPYC 9755).", "r²SCAN single points in our DFT code, with a search for lower electronic states (96 atoms): 240 s on 8 vCPUs (AMD EPYC 9755).", "the phases, bands and saddle relaxed again in PBEsol, in our DFT code, with steps from PET-MAD (96 atoms): 294 s on 8 vCPUs (AMD EPYC 9755).", "PBEsol single points in our DFT code, with a search for lower electronic states (96 atoms): 54 s on 8 vCPUs (AMD EPYC 9755).", "the phases, bands and saddle relaxed again in LDA, in our DFT code, with steps from PET-MAD (96 atoms): 294 s on 8 vCPUs (AMD EPYC 9755).", "LDA single points in our DFT code, with a search for lower electronic states (96 atoms): 50 s on 8 vCPUs (AMD EPYC 9755).", "HSE06 single points in our DFT code, with a search for lower electronic states (96 atoms): 33 s on one H100.", "r²SCAN+rVV10 single points in our DFT code, with a search for lower electronic states and Berry phases (96 atoms): 429 s on 8 vCPUs (AMD EPYC 9755).", "r²SCAN single points in our DFT code, with a search for lower electronic states and Berry phases (96 atoms): 333 s on 8 vCPUs (AMD EPYC 9755).", "PBEsol single points in our DFT code, with a search for lower electronic states and Berry phases (96 atoms): 121 s on 8 vCPUs (AMD EPYC 9755).", "LDA single points in our DFT code, with a search for lower electronic states and Berry phases (96 atoms): 69 s on 8 vCPUs (AMD EPYC 9755)."]}